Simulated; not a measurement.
{"formula": "Sr3AlHO4", "space_group": "I4/mcm", "property": "Bader charges", "method": {"name": "r²SCAN, with Bader's analysis of the density", "program": "our DFT code", "known_error": "In our tests on over 100 crystals, our DFT code's and VASP's mean charges of an element differed by 0.01 e in the median, and by about 0.3 e at most, in perchlorates, where our DFT code's match a calculation with all the electrons."}, "notes": ["Sites are numbered by element in the order of the structure's list, and are given only where an element's atoms differ by 0.05 e or more.", "A Bader charge is not an oxidation state: in a salt it's usually smaller, and in an alloy it also counts how the atoms share the space.", "Our own script averages the atoms' charges, and gives any maximum of the density on a bond between two like atoms of a non-metal or metalloid to those atoms.", "The remaining notes are on the crystal's structure and ground state.", "The gap in r²SCAN is typically 20 to 30% too narrow, by our tests."], "structure": {"cell": {"a": 6.735, "c": 11.178}, "sites": [["Sr", "4a", 0, 0, 0.25], ["Sr", "8h", 0.1681, 0.6681, 0], ["Al", "4b", 0, 0.5, 0.25], ["O", "16l", 0.1428, 0.6428, 0.3518], ["H", "4c", 0, 0, 0]], "relaxed_in": "r²SCAN", "starting_structure": "a calculated one from the Open Quantum Materials Database"}, "values": {"mean_charges_e": {"Sr": 1.56, "Al": 2.53, "O": -1.62, "H": -0.73}, "charges_of_unlike_sites_e": {"Sr1": 1.6, "Sr2": 1.54}, "mean_basin_volumes_Å3": {"Sr": 16.4, "Al": 3.5, "O": 15.9, "H": 10.7}}, "ground_state": {"method": "r²SCAN", "program": "our DFT code", "energy_above_hull_meV_per_atom": 0, "magnetic_order": "none"}, "run_times": {"this_property": ["Our DFT code, r²SCAN single point with Bader charges (18 atoms, 144 k-points): 17 s on 4 vCPUs (AMD EPYC)."]}}